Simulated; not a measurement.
{"formula": "Mn3WO6", "space_group": "R-3", "property": "surface energy and band edges", "of": {"face": "(0 1 -1 2)", "termination": "MnO2, with Mn at 0.29 Å beneath it as cut"}, "method": {"name": "r²SCAN+U (U = 1.7 eV on Mn and 3 eV on W) on a slab, with HSE06 for the band edges that are marked so", "program": "dft", "known_error": "Magnets with a gap are untested, and on ten faces of other crystals ionisation energies were on average 0.8 eV too low in r²SCAN and 0.4 eV off in HSE06, and up to 1.7 and 1.1 too low. No slab in those tests had a U."}, "notes": ["The slab was started in the crystal's magnetic order, and no other was tried at the face.", "The moments are sizes, for each element's outermost atoms, however deep those lie. Each is within a sphere whose radius is about 0.4 of its atom's shortest bond, so a change in that bond at the face changes the value by that alone.", "The cut breaks 18.1 Mn–O (2.08 to 2.29 Å) bonds per nm², for the two new faces together.", "With a U, the d or f electrons at a face may have several states, and no other was sought.", "The slab is bare and stoichiometric. A learned potential (PET-OMat) chose its cut and starting positions, from which r²SCAN+U relaxed it, with its middle held. A reconstruction may have been missed.", "The values leave out spin–orbit coupling.", "The remaining notes are on the crystal's structure and ground state.", "In our tests on oxides of divalent Mn or Ni, the gap in r²SCAN with a U was mostly too narrow, by up to 1.8 eV.", "r²SCAN+U can choose the wrong magnetic order, or give one to a crystal that really has none."], "caution": "The crystal's structure or ground state is in some doubt; see the notes after the results.", "structure": {"cell": {"a": 8.89, "c": 10.475}, "sites": [["Mn", "18f", 0.039, 0.2684, 0.2103], ["W", "3a", 0, 0, 0], ["W", "3b", 0, 0, 0.5], ["O", "18f", 0.0194, 0.1817, 0.8893], ["O", "18f", 0.0257, 0.1929, 0.3996]], "relaxed_in": "r²SCAN+U (U = 1.7 eV on Mn and 3 eV on W)", "starting_structure": "a measured one from the Crystallography Open Database", "slab": {"atoms": 100, "thickness_A": 21.7, "surface_cell": {"a": 6.21, "b": 8.88, "gamma": 90.0}}}, "values": {"surface_energy_J_per_m2": 0.92, "ionisation_energy_eV": 4.78, "electron_affinity_eV": 2.92, "ionisation_energy_hse06_eV": 5.33, "electron_affinity_hse06_eV": 2.62, "gap_at_face_eV": 1.85, "tensile_surface_stress_averaged_over_directions_N_per_m": -0.8, "outer_atoms_move_out_from_slab_middle_A": {"O": -0.08, "Mn": -0.37}, "moment_within_spheres_of_topmost_atoms_μB": {"Mn": 3.93}, "their_moment_within_spheres_in_the_crystal_μB": {"Mn": 4.13}}, "ground_state": {"method": "r²SCAN+U", "program": "dft", "energy_above_hull_meV_per_atom": 14, "magnetic_order": "ferrimagnetic", "kind_of_order_is_decided_in_this_method": false}, "notes_on_the_results": {"notes": ["The remaining notes are on the crystal's structure and ground state.", "The magnetic order is undecided, since the lowest states are too close to rank with confidence.", "The gap depends on the order: in r²SCAN+U and on the same k-points, another state, with opposed spins and no net moment, has a gap that is 0.32 eV wider."]}, "run_times": {"this_property": ["The learned potential PET-OMat, first guess at the structure, which DFT may not use (20 atoms): 9 s on 4 vCPUs (Intel Xeon).", "The learned potential PET-OMat, screening and relaxations of candidate slabs, 5 runs: from 93 s (at most 96 atoms, 1 face) to 8.9 min (at most 200 atoms, 5 faces) on 16 vCPUs, summing to 22 min.", "r²SCAN+U relaxation in a fixed cell, 4 runs (6 k-points, spin-polarised, cell with vacuum): from 47 s (60 atoms, 8 steps) to 2.2 min (100 atoms, 8 steps) on 16 vCPUs (AMD EPYC), summing to 6.2 min.", "r²SCAN+U single point, 9 runs (spin-polarised): from 15 s (20 atoms, 4×4×4 k-mesh) to 2.9 min (60 atoms, 16 k-points, cell with vacuum) on 16 vCPUs (AMD EPYC), summing to 14 min.", "r²SCAN+U single point, 3 runs (spin-polarised): from 19 s (20 atoms, 72 k-points) to 2.2 min (60 atoms, 12 k-points, cell with vacuum) on 4 vCPUs, summing to 3.3 min.", "r²SCAN+U single point, 2 runs (60 atoms, 81 k-points, spin-polarised, cell with vacuum): 7.0 to 10 min each on 32 vCPUs.", "r²SCAN+U single point with band energies, 3 runs (spin-polarised): from 9 s (20 atoms, 36 k-points, bands at 1 k-point) to 4.5 min (100 atoms, 12 k-points, bands at 20 k-points, cell with vacuum) on 16 vCPUs (AMD EPYC), summing to 8.2 min.", "HSE06 single point with band energies (20 atoms, 36 k-points, bands at 5 k-points, spin-polarised): 57 s on 16 vCPUs (AMD EPYC).", "HSE06 single point, 3 runs (60 atoms, 4 k-points, spin-polarised, cell with vacuum): 2.4 to 4.2 min each on 16 vCPUs (AMD EPYC), summing to 9.5 min.", "r²SCAN+U single point, 6 runs (spin-polarised): from 14 s (20 atoms, 63 k-points) to 5.6 min (100 atoms, 16 k-points, cell with vacuum) on 16 vCPUs (AMD EPYC), summing to 12 min.", "r²SCAN+U relaxation in a fixed cell, 2 runs (spin-polarised, cell with vacuum): 62 s (60 atoms, 4 k-points, 8 steps) and 6.7 min (100 atoms, 9 k-points, 9 steps) on 16 vCPUs (AMD EPYC).", "r²SCAN+U single point with band energies (100 atoms, 16 k-points, bands at 20 k-points, spin-polarised, cell with vacuum): 9.2 min on 16 vCPUs (AMD EPYC).", "Together these used 34 vCPU-hours.", "These runs were for 5 cuts of its faces together."]}}